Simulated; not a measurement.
{"formula": "La4SnP2", "space_group": "Cmcm", "property": "a calculation that gave no result", "of": {"calculation": "magnetocrystalline anisotropy", "settings": {"functional": "r2SCAN", "self-consistent": false}}, "method": {"name": "magnetocrystalline anisotropy, for the crystal as relaxed in r²SCAN+rVV10", "program": "dft"}, "notes": ["The remaining notes are on the crystal's structure and ground state.", "r²SCAN+rVV10 can give a metal moments that are too large, or that the real one lacks, and can choose the wrong order."], "caution": "The crystal's structure or ground state is in some doubt; see the notes after the results.", "structure": {"cell": {"a": 4.374, "b": 13.873, "c": 14.489}, "sites": [["La", "4a", 0, 0, 0], ["La", "4c", 0, 0.4386, 0.25], ["La", "8f", 0, 0.2689, 0.618], ["Sn", "4c", 0, 0.1082, 0.25], ["P", "8f", 0, 0.3642, 0.0594]], "relaxed_in": "r²SCAN+rVV10", "starting_structure": "a calculated one from the Alexandria database"}, "ground_state": {"method": "r²SCAN+rVV10", "program": "dft", "energy_above_hull_meV_per_atom": 30, "magnetic_order": "ferromagnetic", "kind_of_order_is_decided_in_this_method": false}, "notes_on_the_results": {"notes": ["The anisotropy is not settled, since the spins' response to spin–orbit coupling could not be solved.", "The remaining notes are on the crystal's structure and ground state.", "The magnetic order is undecided, since a rougher run with opposed spins, which are slight within the atomic spheres, ended near or below parallel spins and wasn't followed up."]}, "run_times": {"this_calculation": ["r²SCAN single point with force-theorem magnetic anisotropy, stopped by an error (14 atoms, 96 k-points, spin-polarised): 71 s on 16 vCPUs (AMD EPYC)."]}}